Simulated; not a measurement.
{"formula": "Sc6Mn2Sn", "space_group": "Immm", "property": "relaxed structure and formation energy", "method": {"name": "r²SCAN", "program": "dft", "known_error": "On magnetic metals in our tests, it missed measured formation enthalpies by 0.08 eV per atom and volumes by 2% on average. Its competing phases and elements may have used any of our builds. Put on one zero, their energies agreed within 0.13 meV per atom in nine of ten, but about one magnetic run in fifty ended in another state."}, "notes": ["A learned potential took the relaxation's first steps, and DFT finished it. No distortion of lower symmetry was looked for, except any that an order of spins or orbitals brings, so the crystal may be unstable against one.", "The values with spin–orbit coupling rest on a further run, with no atom moved and the spins started along c. All the others leave it out.", "The hull is built from a list of measured and predicted phases of these elements, in the same method. Most of those were relaxed by a learned potential and then loosely by DFT, which in a few left the potential's cell as it was.", "In our tests the cohesive energies of 22 transition metals missed by 0.4 eV per atom on average, and a compound carries its elements' errors in proportion.", "The states at the Fermi level are averaged over about 0.1 eV.", "A label such as Sc1 counts that element's sites, in the structure's order.", "Our list of phases has no other structure of this formula, so none was compared.", "r²SCAN puts grey tin, the reference for Sn, about 0.1 eV per atom too far below white tin, the metal (against the real difference in Mehl et al., arXiv:2010.07168). So a metal's formation energy can be about 0.1 eV too high for each Sn atom, as our fit to measured intermetallics also finds, with a wide scatter. That changes its energy above the hull only where elemental Sn is a competing phase.", "r²SCAN can give a metal moments that are too large, or that the real one lacks, and can choose the wrong order."], "caution": "Some of these results are doubtful; see the notes after them.", "structure": {"cell": {"a": 8.969, "b": 9.266, "c": 9.46}, "sites": [["Sc", "8l", 0, 0.2151, 0.1888], ["Sc", "8m", 0.2823, 0, 0.2426], ["Sc", "8n", 0.3093, 0.2786, 0], ["Mn", "4e", 0.1312, 0, 0], ["Mn", "4i", 0, 0, 0.3798], ["Sn", "2b", 0, 0.5, 0.5], ["Sn", "2d", 0.5, 0, 0.5]], "relaxed_in": "r²SCAN", "before_relaxation": {"source": "a calculated one from the Alexandria database", "space_group": "Immm", "cell": {"a": 8.945, "b": 8.973, "c": 9.34}, "sites": [["Sc", "8l", 0, 0.2086, 0.188], ["Sc", "8m", 0.2771, 0, 0.2355], ["Sc", "8n", 0.3091, 0.2878, 0], ["Mn", "4e", 0.1202, 0, 0], ["Mn", "4i", 0, 0, 0.388], ["Sn", "2b", 0, 0.5, 0.5], ["Sn", "2d", 0.5, 0, 0.5]]}}, "values": {"formation_energy_eV_per_atom": -0.215, "energy_above_hull_meV_per_atom": 57, "cohesive_energy_eV_per_atom": 3.98, "band_gap_eV": 0.0, "states_at_fermi_level_per_eV_per_atom": 0.89, "unenhanced_sommerfeld_coefficient_mJ_per_K2_per_mol_of_atoms": 2.09, "density_g_per_cm3": 4.21, "volume_Å3_per_atom": 21.84, "magnetic_order": "antiferromagnetic", "kind_of_order_is_decided_in_this_method": true, "net_moment_μB_per_formula_unit": 0.0, "formation_energy_with_spin_orbit_eV_per_atom": -0.215, "band_gap_with_spin_orbit_eV": 0.0, "states_at_fermi_level_with_spin_orbit_per_eV_per_atom": 0.89, "dimensions_of_bonding": 3, "is_polar": false, "nearest_neighbours_Å": {"Mn–Mn": 2.27, "Sc–Mn": 2.67, "Sc–Sn": 3.01}, "neighbours": {"Sc1": "3 Mn (1 at 2.69 and 2 at 2.92 Å), 1 Sn at 3.19 Å and 9 Sc at 3.26 to 3.57 Å", "Sc2": "2 Mn at 2.67 and 2.85 Å, 2 Sn at 3.01 and 3.12 Å and 8 Sc at 3.26 to 3.46 Å", "Sc3": "3 Mn (2 at 2.90 and 1 at 3.04 Å), 2 Sn at 3.10 and 3.45 Å and 9 Sc at 3.29 to 3.46 Å", "Mn1": "1 Mn at 2.35 Å, 8 Sc (2 at 2.67, 4 at 2.92 and 2 at 3.04 Å) and 1 Sn at 3.31 Å", "Mn2": "1 Mn at 2.27 Å and 8 Sc (2 at 2.69, 2 at 2.85 and 4 at 2.90 Å)", "Sn1": "8 Sc (4 at 3.01 and 4 at 3.10 Å) and 2 Mn at 3.31 Å", "Sn2": "12 Sc (4 at 3.12, 4 at 3.19 and 4 at 3.45 Å) [icosahedron]"}, "lowest_mixture_of_other_formulas": [{"formula": "Sc3Sn", "space_group": "P6_3/mmc", "share_of_atoms": 0.444, "formation_energy_eV_per_atom": -0.509, "structure_is_from": "the Materials Project"}, {"formula": "ScMn2", "space_group": "Fd-3m", "share_of_atoms": 0.333, "formation_energy_eV_per_atom": -0.138, "structure_is_by_analogy": true}, {"formula": "Sc", "share_of_atoms": 0.222}], "energy_above_that_mixture_meV_per_atom": 57}, "notes_on_the_results": {"notes": ["The formation energy is relative to hcp Sc (ferromagnetic in r²SCAN, unlike the real metal; the moments lower that metal by about 40 meV per Sc atom), antiferromagnetic δ-Mn (lower in r²SCAN than its usual form) and grey Sn.", "In its magnetic order, a distortion shifts atoms by up to 0.04 Å, which is averaged out in the structure that is given."]}, "run_times": {"relaxation_and_ground_state": ["The learned potential PET-OMat, first guess at the structure, which DFT may not use (18 atoms): 9 s on 4 vCPUs (Intel Xeon).", "r²SCAN single point (18 atoms, 3×3×3 k-mesh, spin-polarised): 39 s on 4 vCPUs (Intel Xeon).", "r²SCAN single point, 34 runs (spin-polarised): from 17 s (18 atoms, 108 k-points, light settings) to 6.2 min (36 atoms, 128 k-points) on 16 vCPUs, summing to 51 min.", "r²SCAN relaxation, 6 runs (spin-polarised): from 32 s (18 atoms, 108 k-points, 8 steps) to 5.0 min (36 atoms, 63 k-points, 7 steps) on 16 vCPUs, summing to 16 min.", "r²SCAN single point, 4 runs (18 atoms, spin-polarised, light settings): from 37 s (108 k-points) to 72 s (192 k-points) on 16 vCPUs (Intel Xeon), summing to 3.2 min.", "r²SCAN single point with band energies (18 atoms, 256 k-points, bands at 171 k-points, spin-polarised): 2.2 min on 16 vCPUs (AMD EPYC).", "r²SCAN single point with density of states (18 atoms, 60 k-points, 480-point k-mesh for the density of states, spin-polarised): 1.9 min on 16 vCPUs (Intel Xeon).", "r²SCAN+SOC single point with density of states (18 atoms, 60 k-points, 480-point k-mesh for the density of states): 6.8 min on 16 vCPUs (AMD EPYC).", "Together these used 22 vCPU-hours."]}}